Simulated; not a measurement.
{"formula": "Sc2Au6Zn", "space_group": "P4_2/mnm", "property": "Mössbauer parameters", "of": {"nucleus": "197Au"}, "method": {"name": "r²SCAN", "program": "dft", "known_error": "Those of linear gold(I) were 11 to 38% too small, and those of square-planar gold(III) up to 1.9 mm/s off, most of all where the measured one is near zero."}, "notes": ["Spin–orbit coupling is left out, which can move the gradients at and beside Au. In our tests it moved some heavy elements' by next to nothing, and Bi's in Bi₂Se₃ by over half.", "The line was fitted to shifts from −1.47 to +2.45 mm/s, so one outside that range may be further off."], "caution": "Some of these results are doubtful; see the notes after them.", "structure": {"cell": {"a": 8.648, "c": 4.24}, "sites": [["Sc", "4f", 0.3083, 0.3083, 0], ["Au", "4g", 0.3628, 0.6372, 0], ["Au", "8i", 0.0222, 0.6723, 0], ["Zn", "2a", 0, 0, 0]], "relaxed_in": "r²SCAN", "starting_structure": "a calculated one from the Alexandria database"}, "values": {"sites": {"Au1": {"isomer_shift_mm_per_s": null, "quadrupole_splitting_mm_per_s": -0.49, "Vzz_1e21_V_per_m2": -4.6, "asymmetry": 0.18, "Vzz_axis": "at right angles to c"}, "Au2": {"isomer_shift_mm_per_s": null, "quadrupole_splitting_mm_per_s": -0.8, "Vzz_1e21_V_per_m2": -7.34, "asymmetry": 0.38, "Vzz_axis": "at right angles to c"}}}, "ground_state": {"method": "r²SCAN", "program": "dft", "energy_above_hull_meV_per_atom": 43, "magnetic_order": "none"}, "notes_on_the_results": {"notes": ["The parameters are for atoms at rest. Velocities are for the γ ray of 77.3 keV. The splitting has the sign of eQVzz, for the ground level's tabulated quadrupole moment Q of +547 mb (Stone, IAEA, INDC(NDS)-0833, 2021). A site's number counts its element's sites in the structure's order.", "At Au1 the isomer shift comes out as +3.06 mm/s.", "At Au1, a coarser mesh of k-points changes the quadrupole splitting by 0.03 mm/s.", "At Au2 the isomer shift comes out as +3.20 mm/s.", "By Löwdin's projections in the DFT code, Au1's d orbitals hold 9.69 electrons, and dxy + dx²−y² − (dxz + dyz)/2 − dz² is +0.01, with z along the axis of Vzz; Au2's d orbitals hold 9.69 electrons, and dxy + dx²−y² − (dxz + dyz)/2 − dz² is −0.02, with z along the axis of Vzz. These counts move charge from anions to cations, so they compare only between sites with like neighbours, and to about 0.03 electron. A positive imbalance makes Vzz more positive, but uneven p orbitals, which aren't counted, often outweigh it.", "The isomer shift is against a source in Pt, from the density at the nucleus by a straight line that is fitted to the measured shifts of 12 sites. It misses those by nearly a fifth of their range, so the shift isn't given as a value."]}, "run_times": {"this_property": ["r²SCAN single point with electric field gradients (18 atoms, 576 k-points): 92 s on 4 vCPUs (Intel Xeon).", "r²SCAN single point with electric field gradients on a coarser k-mesh as a check (18 atoms, 256 k-points): 81 s on 4 vCPUs (Intel Xeon).", "r²SCAN single point (18 atoms, 256 k-points): 82 s on 4 vCPUs (Intel Xeon).", "Together these used 17 vCPU-minutes."]}}